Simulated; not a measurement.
{"formula": "Ca3Cr2Si3O12", "space_group": "Ia-3d", "property": "relaxed structure and ground state", "method": {"name": "MS2", "program": "VASP 6.6.1", "in_general": "The crystal is relaxed with density functional theory in VASP, a plane-wave PAW code, using MS2, a meta-GGA functional, with spin. DFT starts from a learned potential's guess (PET-MAD or PET-OMat) where that lies near the starting structure, and from the starting structure too where the guess goes far. A few collinear magnetic orders are tried wherever a moment survives, and the relaxation keeps the starting symmetry unless such an order lowers it. All this is at 0 K, for perfectly ordered crystals, without zero-point energy, spin–orbit coupling, a Hubbard U or long-range dispersion forces. VASP gives the energies, forces and stresses, and our own optimiser moves the atoms and the cell, with the stress corrected for the finite cutoff. In our tests, runs on one structure settled in states up to 0.17 eV per atom apart, and volumes were up to 8% too small."}, "values": {"volume_Å3_per_atom": 10.8, "density_g_per_cm3": 3.85, "formation_energy_eV_per_atom": -2.925, "band_gap_eV": 3.59, "least_direct_gap_eV": 3.64, "magnetic_order": "antiferromagnetic", "net_spin_moment_μB_per_formula_unit": 0.0, "largest_atomic_spin_moment_μB": 2.4}, "structure": {"cell": {"a": 12.001}, "sites": [["Ca", "24c", 0.125, 0, 0.25], ["Cr", "16a", 0, 0, 0], ["Si", "24d", 0.375, 0, 0.25], ["O", "96h", 0.0391, 0.048, 0.6544]], "relaxed_in": "MS2", "starting_structure": "a measured one from the Crystallography Open Database", "before_relaxation": {"space_group": "Ia-3d", "cell": {"a": 11.997}, "sites": [["Ca", "24c", 0.125, 0, 0.25], ["Cr", "16a", 0, 0, 0], ["Si", "24d", 0.375, 0, 0.25], ["O", "96h", 0.0392, 0.0477, 0.6543]]}}, "measured": ["Measured at an unlisted temperature: a = 11.997 Å (Andrut and Wildner, Physics and Chemistry of Minerals, 2002; COD 9007149). The relaxed volume is 0.1% larger. In the measured cell, the relaxed fractional coordinates put every atom within 0.01 Å of its measured place."], "notes_on_the_results": {"notes": ["Relaxed Ca₃Cr₂Si₃O₁₂: space group Ia-3d, 80 atoms in the primitive cell, 10.80 Å³ per atom, 3.85 g/cm³", "Neighbours: Ca has 8 O (4 at 2.35 and 4 at 2.49 Å). Cr has 6 O at 2.00 Å [CrO₆ octahedron]. Si has 4 O at 1.65 Å [SiO₄ tetrahedron, angles 102 to 113°]. O has 1 Si at 1.65 Å, 1 Cr at 2.00 Å (Si–O–Cr 134°) and 2 Ca at 2.35 and 2.49 Å. The shortest Ca–Si distance is 3.00 Å, Ca–Cr 3.35 Å, Cr–Si 3.35 Å, Ca–Ca 3.67 Å and Si–Si 3.67 Å.", "Formation energy: −2.925 eV per atom, from fcc Ca (space group Fm-3m), antiferromagnetic bcc Cr (space group Im-3m), Si (space group Fd-3m) and O₂ molecules.", "Magnetism: antiferromagnetic, with no net moment. Spins are opposed in all of the Cr–Cr pairs at 5.20 Å and in none at 6.00 Å. The spins form alternating (100) layers, 3.0 Å apart. The moments within atomic spheres, whose radii are about 0.4 of each atom's shortest bond and so grow with it, are Cr ±2.40 μB. A doubled cell would be over our limit of 80 atoms, so spins that are one cell apart were parallel in every start.", "This is the lowest state found from five collinear starts. On the structure relaxed from parallel spins, rougher runs with fewer k-points give the states these energies in meV per Cr, by the share of Cr–Cr pairs that are opposed: this order (all at 5.20 Å), −2.5; half at 5.20 Å, −0.7; parallel, 0; no moments, +2672. With the full k-points, and relaxed only where that promised a gain, this state lies 2.5 meV per Cr below parallel spins. Relaxing this order promised next to no gain, so its structure is the one to which the parallel start relaxed. In the list, the state at +2672 is a metal.", "Band gap (MS2): 3.59 eV, indirect, from H to Γ. The least direct gap is 3.64 eV, at Γ."]}, "run_times": {"this_calculation": ["The learned potential PET-OMat, first guess at the structure, which DFT may not use (80 atoms): 15 s on 4 vCPUs (Intel Xeon).", "VASP, MS2 single point, 7 runs (80 atoms, spin-polarised): from 25 min (2×2×2 k-mesh, light settings) to 61 min (3×3×3 k-mesh) on 16 vCPUs (AMD EPYC), summing to 4.5 h.", "VASP, MS2 single point (80 atoms, 2×2×2 k-mesh, light settings): 28 min on 4 vCPUs (Intel Xeon).", "The learned potential PET-OMat, finite-difference Hessian to precondition DFT's relaxation (80 atoms): 11 s on 4 vCPUs (AMD EPYC).", "VASP, MS2 relaxation (80 atoms, 2×2×2 k-mesh, spin-polarised, 3 steps): 63 min on 32 vCPUs (AMD EPYC).", "VASP, MS2 single point with band energies (80 atoms, 3×3×3 k-mesh, bands at 13 k-points, spin-polarised): 61 min on 32 vCPUs (Intel Xeon).", "Together these used 140 vCPU-hours."]}}